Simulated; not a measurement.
{"formula": "NiIn2SnO6", "space_group": "R3", "property": "lattice thermal conductivity", "of": {"temperature_K": 300}, "method": {"name": "the phonons' Boltzmann equation with three-phonon, four-phonon and isotope scattering but none by spins, and wave-like tunnelling between branches, on forces from r²SCAN+U", "program": "The DFT code, phono3py 4.13 and FourPhonon 1.3, with our own scripts for the force constants", "known_error": "In our test of r²SCAN near 300 K on 44 crystals that are bonded in three dimensions, it lay typically 13% above single crystals' measured values and 50% above polycrystals', and one in ten was off by a factor of 2. None of those was a metal or a magnet, or held hydrogen."}, "notes": ["The conductivity is a mean over directions, for the perfect lattice as it is at 0 K, whether or not that survives to this temperature.", "The force constants were fitted to the forces in 70 randomly displaced supercells, with Born charges found by perturbation theory with PBEsol+U, on the crystal as relaxed in that, with a U of 6.2 eV on Ni.", "The forces are those of the antiferromagnetic state that was calculated, at 0 K. Heat that the spins carry is left out, and so is their scattering of phonons. That scattering would lower the lattice's part, above all where the spins are disordered. In our test at 300 K, MnF₂, MnO and MnTe, and NiO and Fe₂O₃ with a U, came out at 0.7 to 1.4 times their measured conductivities, but Cr₂O₃ at 3.4 times.", "The strongest bonds set the cubic forces' share, which says little of a loosely held atom.", "The carriers' medians are weighted by the heat that each mode carries, and that of the free path needn't be the product of the other two. These medians follow whichever modes still carry the heat, so more scattering can raise them.", "Branches are counted from the lowest at each wavevector.", "The phonons' mesh has 1,089 wavevectors, and a listed mode's share of the heat is that of all its equivalent wavevectors together. The modes nearest Γ also stand for the longer waves that the mesh misses, so their shares, and those of the lowest frequencies, depend on the mesh.", "Tunnelling between branches is in the conductivity, and is left out of the shares of the heat and of the medians.", "The crystal is taken as perfectly ordered, and any mixing of its elements on one kind of site, as in a solid solution, would usually lower the conductivity, and greatly if their masses differ widely.", "An element's sites are numbered in the order in which the structure lists them.", "The heat capacity and the diffusivity too are the vibrations' alone.", "Wavevectors q are in the reciprocal axes of the conventional cell.", "The values leave out spin–orbit coupling.", "The remaining notes are on the crystal's structure and ground state.", "In our tests on oxides of divalent Mn or Ni, the gap in r²SCAN with a U was mostly too narrow, by up to 1.8 eV.", "r²SCAN+U can choose the wrong magnetic order, or give one to a crystal that really has none."], "values": {"conductivity_W_per_m_K": 11, "conductivity_by_axis_W_per_m_K": {"a": 11, "b": 11, "c": 11}, "isotopically_pure_conductivity_W_per_m_K": 11, "conductivity_in_100_nm_grains_W_per_m_K": 5.7, "conductivity_by_axis_within_one_100_nm_grain_W_per_m_K": {"a": 5.9, "b": 5.9, "c": 5.5}, "frequency_below_which_heat_is_carried_in_100_nm_grains_cm-1": {"50%": 83, "90%": 204}, "percent_of_heat_by_the_lowest_three_branches_in_100_nm_grains": 74, "lattice_thermal_diffusivity_mm2_per_s": 4.1, "isochoric_heat_capacity_MJ_per_m3_K": 2.73, "heat_carriers": {"median_free_path_nm": 96, "median_speed_km_per_s": 3.1, "median_lifetime_ps": 25, "percent_of_heat_capacity_that_carries_half_the_heat": 0.52}, "frequency_below_which_heat_is_carried_cm-1": {"50%": 60, "90%": 149}, "percent_of_heat_by_frequency_cm-1": {"0 to 25": 8, "25 to 50": 32, "50 to 75": 23, "75 to 100": 18, "100 to 125": 4, "125 to 150": 3, "150 to 175": 2, "175 to 200": 3, "200 to 225": 2, "over 225": 3}, "percent_of_heat_by_branch": {"1": 21, "2": 35, "3": 31, "4": 1, "5": 2, "6": 2, "7 to 30": 9}, "modes_that_carry_the_most_heat": [{"branch": 3, "at": "q = (1/11, 0, 0)", "equivalent_wavevectors": 6, "frequency_cm-1": 43, "speed_km_per_s": 6.4, "lifetime_ps": 78, "percent_of_heat": 9.0}, {"branch": 2, "at": "q = (1/11, 0, 0)", "equivalent_wavevectors": 6, "frequency_cm-1": 21, "speed_km_per_s": 3.3, "lifetime_ps": 170, "percent_of_heat": 5.2}, {"branch": 3, "at": "q = (0, 0, 1/3)", "equivalent_wavevectors": 2, "frequency_cm-1": 45, "speed_km_per_s": 5.5, "lifetime_ps": 120, "percent_of_heat": 4.8}, {"branch": 2, "at": "q = (1/11, 0, 1/3)", "equivalent_wavevectors": 6, "frequency_cm-1": 33, "speed_km_per_s": 3.2, "lifetime_ps": 130, "percent_of_heat": 3.7}, {"branch": 1, "at": "q = (0, 1/11, 1/3)", "equivalent_wavevectors": 6, "frequency_cm-1": 32, "speed_km_per_s": 3.1, "lifetime_ps": 110, "percent_of_heat": 3.1}, {"branch": 3, "at": "q = (1/11, 0, 1/3)", "equivalent_wavevectors": 6, "frequency_cm-1": 61, "speed_km_per_s": 5.8, "lifetime_ps": 26, "percent_of_heat": 2.6}, {"branch": 3, "at": "q = (1/11, 1/11, 0)", "equivalent_wavevectors": 6, "frequency_cm-1": 73, "speed_km_per_s": 6.2, "lifetime_ps": 27, "percent_of_heat": 2.3}, {"branch": 1, "at": "q = (1/11, 0, 0)", "equivalent_wavevectors": 6, "frequency_cm-1": 21, "speed_km_per_s": 3.2, "lifetime_ps": 80, "percent_of_heat": 2.3}], "heat_capacity_weighted_anharmonic_linewidth_percent_of_frequency": 1.6, "cubic_forces_at_classical_thermal_displacements_percent_of_harmonic": 15, "four_phonon_percent_of_heat_carrying_phonons_scattering": 4, "tunnelling_percent_of_conductivity": 2}, "structure": {"cell": {"a": 5.378, "c": 14.243}, "sites": [["Ni", "3a", 0, 0, 0], ["In", "3a", 0, 0, 0.2129], ["In", "3a", 0, 0, 0.7122], ["Sn", "3a", 0, 0, 0.5009], ["O", "9b", 0.0183, 0.7137, 0.5996], ["O", "9b", 0.0218, 0.3111, 0.1007]], "relaxed_in": "r²SCAN+U (U = 2.4 eV on Ni)", "starting_structure": "a calculated one from the Alexandria database"}, "ground_state": {"method": "r²SCAN+U", "program": "dft", "energy_above_hull_meV_per_atom": 39, "magnetic_order": "antiferromagnetic"}, "notes_on_the_results": {"notes": ["The conductivity would be 4% higher without four-phonon scattering, and unchanged in the relaxation-time approximation.", "Our own correction for the longest sound waves, which phono3py's mesh samples poorly, gives 15% of the conductivity.", "The grains' walls are taken to scatter every phonon. The conductivity in grains includes 0.27 W/(m K) of tunnelling, which was calculated again with the walls' scattering added to the modes' widths. The values by axis within one grain include tunnelling.", "By the fitted force constants, the lowest optical mode at Γ is 134 cm⁻¹, moving the atoms mostly along c, with 70% of its kinetic energy on In (53% on In1 and 17% on In2) and 21% on Sn; and the lowest mode of the waves that double the cell, at q = (1/2, 0, 1/2), is 93 cm⁻¹, with 51% of its kinetic energy on In (36% on In2 and 15% on In1), 37% on Sn and 12% on O. A mode can be low because its atoms are heavy, so these shares needn't show which atom is held most loosely.", "A separate calculation of its harmonic spectrum, by frozen waves, found no imaginary mode at its own wavevectors."]}, "run_times": {"this_property": ["Drawing of randomly displaced supercells: 2 s on 4 vCPUs (AMD EPYC).", "r²SCAN+U single point, 74 runs (spin-polarised): from 20 s (60 atoms, 2×2×2 k-mesh) to 1.7 min (100 atoms, 18 k-points) on 16 vCPUs (AMD EPYC), summing to 54 min.", "PBEsol+U single point (20 atoms, 49 k-points, spin-polarised): 14 s on 4 vCPUs (AMD EPYC).", "PBEsol+U single point (20 atoms, 196 k-points, spin-polarised): 17 s on 16 vCPUs (AMD EPYC).", "PBEsol+U relaxation (20 atoms, 49 k-points, spin-polarised, 5 steps): 13 s on 16 vCPUs (AMD EPYC).", "PBEsol+U single point with band energies, 3 runs (20 atoms, 196 k-points, spin-polarised): from 17 s (bands at 17 k-points) to 21 s (bands at 46 k-points) on 16 vCPUs (AMD EPYC), summing to 55 s.", "PBEsol+U DFPT permittivity and Born charges with their ground state (20 atoms, 108 k-points, further k-points of its own for the field's response, spin-polarised): 59 s on 16 vCPUs (AMD EPYC).", "phono3py and FourPhonon, phonon Boltzmann transport with three-phonon scattering and randomly sampled four-phonon processes, after a fit of force constants to given forces (10 atoms, 1,089 three-phonon q-points): 6.4 min on 16 vCPUs (AMD EPYC).", "Together these used 17 vCPU-hours."]}}